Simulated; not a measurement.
{"material": "amorphous SiO₂/largely crystalline HfO₂ with an oxide layer of 75% W and 25% Ge", "family": "dipole layers between amorphous silica and largely crystalline hafnia", "design": {"dopant": "W", "codopant": "Ge", "share": 25}, "added_cations_1e14_per_cm2": {"Ge": 1.81, "W": 5.44}, "method": "Learned potentials made this structure. NEP89 quenched the two films, and PET-MAD relaxed them, and then, with every mass set to 25 u, melted the middle of the stack at 5000 K, held it at 3200 K for 4.5 ps, cooled it to 1400 K in 9 ps and then to 100 K, and relaxed it. r²SCAN at 500 eV (PAW, Γ point, dipole correction) then relaxed it for up to 12 steps, towards 0.12 eV/Å. Atoms tagged 0 stayed where the potentials put them, and those tagged 2 moved as one body. The undoped stacks' and crystalline oxides' values were calculated beforehand in the DFT code, with the same PAW files. A threshold shift is the vacuum step of a blank, which is the same stack with a layer of HfO₂, less this stack's.", "check_against_measurements": "This method missed its check: for six elements, differences between mean shifts were 0.32 V off, where 0.25 was allowed and predicting no change gives 0.44. That supports a large change's direction, and not its size. The other quantities are unchecked. No measured shift was compared for Ge. No measured shift was compared for W.", "limits": "There is no silicon channel, gate metal or fixed charge, and the layer was put at the interface by hand. The potentials have no explicit long-range electrostatics. PET-MAD's energies favour large dipoles more than r²SCAN's do, so it probably exaggerates differences between layers. The slab's free faces can set its gap. The melt's height is fixed by an assumed volume for each oxide, which the added thickness mostly repeats.", "note": "This is one small glass. Its step scatters from glass to glass by 0.6 to 1.2 V, depending on the layer, so only the mean of many is a prediction. A state's shares are as the DFT code divides it among the atoms, and another division would give other shares.", "zero_of_the_shifts": "The blank only adds HfO₂ to HfO₂, which should shift nothing, yet its vacuum step lies 0.26 ± 0.05 V from that of the stack with no layer, for an unknown cause. So the zero of these shifts is unsure by about that much, and those from the blank were mostly more negative than the measured ones.", "threshold_shift_of_all_cells_V": {"mean": -0.291, "standard_error": 0.09, "cells": 120, "mean_from_the_stack_with_no_layer": -0.028}, "r2SCAN": {"vacuum_step_hafnia_less_silica_eV": 1.316, "slab_gap_eV": 1.323, "highest_filled_state_shares": {"Si": 0.0, "O": 0.94, "Hf": 0.06, "W": 0.0, "Ge": 0.0}, "lowest_empty_state_shares": {"Si": 0.02, "O": 0.39, "Hf": 0.02, "W": 0.54, "Ge": 0.03}, "threshold_shift_V": -3.291, "largest_force_left_eV_per_angstrom": 0.115, "dopants": {"Ge": {"effective_coordination_number": 4.4, "oxygen_bond_angstrom": 1.8, "share_of_its_oxygens_on_Si": 0.44, "share_of_its_oxygens_on_Hf": 0.22}, "W": {"effective_coordination_number": 4.36, "oxygen_bond_angstrom": 1.826, "share_of_its_oxygens_on_Si": 0.21, "share_of_its_oxygens_on_Hf": 0.5}}, "Si_O_Si_bridges": 41, "oxygens_on_one_Si": 14, "O_O_bonds": 0}, "structure_from_the_learned_potentials": {"cell_angstrom": [10.5, 10.5, 31.0], "elements": "Si Si O O O Si O Si Si O O Si O O Si O O O O O O Si O O Si Si Si Si O O O Si O O O O Si O Si O O O O O Si O O O Si O O Si O Si O O Si O O O Si O Si O O O O O Si O Si O O O O Hf O Hf O Hf O O Hf O Hf Hf O O Hf O O O Hf O Hf O Hf O O O Hf O Hf O Hf Hf O Hf O O O O O O O O O O O O Hf O O O O Hf Hf O O Hf O O O Hf Hf Hf O Hf O O Hf O O O O W O O O O O O O Ge Ge W O O O O O O W O O O O O O O W W W O", "tags": "011011000100011110110110101111011001110111111100100100111010000011000100212111112222122221121212211111221112212111212121221212121222212221112211111111111111111111111111111111", "positions_angstrom": [[5.265, 9.789, 6.543], [7.472, 5.835, 9.542], [3.726, 2.849, 20.461], [4.364, 3.748, 6.948], [8.619, 5.515, 10.658], [1.193, 8.9, 13.142], [2.082, 4.79, 7.598], [4.171, 7.804, 8.556], [0.012, 1.104, 7.27], [0.812, 10.312, 13.706], [4.382, 6.175, 8.276], [0.307, 8.926, 6.278], [2.952, 1.602, 7.753], [9.168, 1.534, 13.211], [9.027, 8.753, 11.499], [7.75, 3.801, 13.213], [6.273, 5.919, 12.824], [5.263, 8.869, 7.92], [5.588, 8.137, 18.538], [8.827, 10.322, 11.194], [6.665, 4.502, 9.068], [3.642, 7.858, 11.641], [1.773, 2.95, 9.438], [0.81, 10.486, 6.381], [0.217, 1.283, 13.777], [8.231, 9.89, 6.515], [0.191, 8.016, 19.305], [6.405, 7.258, 11.916], [8.527, 2.145, 17.268], [1.282, 2.044, 12.832], [0.596, 0.721, 8.768], [6.21, 4.319, 12.811], [7.582, 4.502, 16.265], [3.448, 6.298, 5.907], [4.139, 8.991, 5.617], [7.72, 8.14, 12.213], [2.596, 2.165, 11.883], [7.608, 2.209, 10.442], [2.056, 1.378, 9.086], [2.507, 8.847, 12.239], [9.393, 8.124, 10.082], [6.559, 0.834, 12.682], [6.443, 6.834, 10.331], [3.284, 6.321, 11.981], [10.134, 4.924, 10.58], [2.703, 3.788, 11.7], [1.498, 8.148, 5.487], [10.365, 4.466, 9.074], [9.295, 4.38, 13.107], [6.758, 9.815, 5.856], [2.825, 8.132, 7.698], [6.326, 3.149, 9.933], [8.307, 6.558, 8.368], [2.994, 7.885, 6.09], [3.797, 8.125, 10.071], [2.591, 1.069, 10.61], [2.099, 5.23, 12.115], [8.932, 0.849, 6.907], [10.302, 8.365, 12.442], [9.318, 9.075, 5.589], [3.603, 5.219, 7.168], [0.397, 2.699, 7.159], [4.455, 2.186, 7.554], [5.073, 0.924, 6.717], [5.77, 3.736, 11.354], [0.929, 5.767, 11.08], [5.297, 2.321, 8.953], [10.45, 8.149, 7.696], [1.056, 3.74, 8.268], [5.11, 8.162, 12.254], [9.045, 8.014, 8.526], [8.076, 9.159, 7.948], [2.075, 5.644, 25.453], [3.58, 10.384, 19.62], [9.071, 5.644, 25.45], [0.25, 5.322, 21.346], [7.348, 9.78, 17.103], [1.916, 2.931, 19.471], [2.171, 9.868, 21.949], [7.372, 0.452, 21.295], [9.064, 2.834, 25.509], [2.07, 0.393, 25.459], [0.322, 1.685, 25.087], [0.326, 0.432, 23.504], [9.069, 2.633, 19.312], [9.078, 9.523, 23.99], [9.076, 0.395, 25.461], [0.321, 3.158, 23.701], [3.823, 6.933, 25.085], [10.361, 7.045, 20.572], [5.653, 5.128, 19.53], [5.573, 8.083, 25.512], [7.196, 5.112, 21.088], [5.568, 0.393, 25.446], [3.153, 6.586, 18.198], [7.331, 0.426, 23.503], [2.074, 4.271, 23.982], [9.002, 4.53, 21.852], [2.085, 4.617, 21.784], [4.952, 5.744, 17.167], [6.634, 1.31, 17.517], [5.428, 9.575, 21.83], [9.068, 4.269, 23.984], [7.309, 5.68, 23.503], [3.917, 4.832, 20.883], [3.767, 0.928, 21.451], [2.697, 3.276, 14.979], [5.566, 4.273, 23.986], [2.075, 2.836, 25.51], [10.441, 1.529, 15.376], [2.073, 8.086, 25.511], [6.866, 6.997, 21.034], [0.225, 1.676, 18.557], [7.287, 1.395, 19.348], [7.328, 8.404, 23.7], [7.923, 4.327, 19.248], [5.568, 5.641, 25.464], [9.051, 9.748, 21.923], [3.811, 0.424, 23.498], [2.628, 1.881, 17.852], [5.574, 9.515, 23.982], [5.566, 2.834, 25.51], [0.76, 3.48, 16.78], [3.824, 8.4, 23.693], [9.171, 1.594, 21.001], [3.818, 1.684, 25.079], [8.447, 2.94, 15.507], [3.82, 3.148, 23.685], [5.585, 4.351, 21.908], [7.322, 6.933, 25.087], [0.326, 8.404, 23.69], [0.328, 5.681, 23.498], [7.316, 3.154, 23.691], [0.362, 0.125, 21.371], [0.326, 6.937, 25.081], [2.075, 9.522, 23.984], [3.827, 5.677, 23.502], [5.385, 8.115, 20.526], [10.397, 5.959, 15.893], [7.254, 9.335, 19.877], [7.319, 1.687, 25.081], [9.078, 8.083, 25.513], [2.795, 4.795, 19.075], [7.398, 6.635, 17.74], [0.59, 9.504, 19.73], [5.355, 1.61, 13.868], [9.981, 3.804, 11.763], [3.988, 1.738, 12.585], [5.305, 3.562, 13.912], [5.677, 1.485, 21.528], [9.217, 5.994, 13.27], [1.668, 1.668, 21.004], [1.25, 7.88, 14.4], [8.063, 1.222, 11.842], [0.981, 1.616, 16.954], [3.26, 10.349, 17.84], [1.675, 10.471, 16.756], [8.945, 8.184, 15.142], [4.485, 0.481, 14.772], [1.317, 7.236, 18.448], [2.509, 5.662, 16.343], [9.286, 8.216, 18.457], [7.45, 8.441, 18.268], [3.334, 8.616, 17.488], [6.771, 1.798, 15.236], [10.012, 3.811, 14.43], [3.774, 6.9, 20.237], [5.87, 3.163, 17.625], [4.828, 0.412, 17.243], [1.464, 5.281, 13.62], [1.572, 4.484, 15.434], [10.072, 7.046, 14.58], [6.401, 4.938, 17.786], [0.162, 3.958, 19.838]]}, "structure_after_r2SCAN": {"cell_angstrom": [10.5, 10.5, 31.0], "elements": "Si Si O O O Si O Si Si O O Si O O Si O O O O O O Si O O Si Si Si Si O O O Si O O O O Si O Si O O O O O Si O O O Si O O Si O Si O O Si O O O Si O Si O O O O O Si O Si O O O O Hf O Hf O Hf O O Hf O Hf Hf O O Hf O O O Hf O Hf O Hf O O O Hf O Hf O Hf Hf O Hf O O O O O O O O O O O O Hf O O O O Hf Hf O O Hf O O O Hf Hf Hf O Hf O O Hf O O O O W O O O O O O O Ge Ge W O O O O O O W O O O O O O O W W W O", "tags": "011011000100011110110110101111011001110111111100100100111010000011000100212111112222122221121212211111221112212111212121221212121222212221112211111111111111111111111111111111", "positions_angstrom": [[5.265, 9.789, 6.543], [7.497, 5.814, 9.555], [3.705, 2.387, 20.498], [4.364, 3.748, 6.948], [8.637, 5.47, 10.662], [1.203, 8.743, 13.131], [2.082, 4.79, 7.598], [4.171, 7.804, 8.556], [0.012, 1.104, 7.27], [0.866, 10.175, 13.646], [4.382, 6.175, 8.276], [0.307, 8.926, 6.278], [2.952, 1.602, 7.753], [9.17, 1.375, 13.192], [9.035, 8.681, 11.512], [7.773, 3.64, 13.174], [6.327, 5.805, 12.852], [5.263, 8.869, 7.92], [5.551, 7.717, 18.528], [8.812, 10.24, 11.163], [6.665, 4.502, 9.068], [3.671, 7.736, 11.648], [1.778, 2.946, 9.427], [0.81, 10.486, 6.381], [0.229, 1.125, 13.74], [8.231, 9.89, 6.515], [0.16, 7.521, 19.299], [6.434, 7.157, 11.962], [8.501, 1.704, 17.238], [1.253, 1.907, 12.762], [0.596, 0.721, 8.768], [6.242, 4.2, 12.836], [7.605, 4.11, 16.286], [3.448, 6.298, 5.907], [4.139, 8.991, 5.617], [7.746, 8.05, 12.243], [2.613, 2.062, 11.891], [7.617, 2.162, 10.409], [2.056, 1.378, 9.086], [2.513, 8.698, 12.22], [9.393, 8.08, 10.075], [6.529, 0.71, 12.574], [6.464, 6.786, 10.36], [3.316, 6.193, 11.953], [10.142, 4.862, 10.607], [2.709, 3.68, 11.698], [1.498, 8.148, 5.487], [10.365, 4.466, 9.074], [9.323, 4.196, 13.136], [6.758, 9.815, 5.856], [2.825, 8.132, 7.698], [6.343, 3.132, 9.934], [8.307, 6.558, 8.368], [2.994, 7.885, 6.09], [3.829, 8.071, 10.08], [2.602, 1.017, 10.57], [2.118, 5.116, 12.139], [8.932, 0.849, 6.907], [10.309, 8.259, 12.42], [9.318, 9.075, 5.589], [3.603, 5.219, 7.168], [0.397, 2.699, 7.159], [4.455, 2.186, 7.554], [5.073, 0.924, 6.717], [5.786, 3.686, 11.354], [0.947, 5.676, 11.113], [5.297, 2.321, 8.953], [10.45, 8.149, 7.696], [1.056, 3.74, 8.268], [5.124, 8.04, 12.286], [9.045, 8.014, 8.526], [8.076, 9.159, 7.948], [2.035, 5.09, 25.444], [3.578, 9.997, 19.56], [9.031, 5.09, 25.441], [0.199, 4.833, 21.359], [7.34, 9.334, 17.106], [1.904, 2.473, 19.516], [2.14, 9.334, 21.926], [7.369, -0.044, 21.302], [9.024, 2.281, 25.5], [2.03, -0.16, 25.45], [0.282, 1.132, 25.078], [0.286, -0.122, 23.495], [9.052, 2.162, 19.318], [9.038, 8.969, 23.981], [9.036, -0.159, 25.452], [0.281, 2.604, 23.692], [3.783, 6.38, 25.077], [10.313, 6.547, 20.56], [5.611, 4.658, 19.56], [5.533, 7.53, 25.504], [7.16, 4.624, 21.137], [5.528, -0.161, 25.437], [3.143, 6.124, 18.256], [7.291, -0.127, 23.494], [2.034, 3.717, 23.973], [8.967, 4.004, 21.84], [2.02, 4.083, 21.766], [4.923, 5.266, 17.209], [6.634, 0.842, 17.51], [5.367, 9.08, 21.811], [9.028, 3.715, 23.975], [7.269, 5.126, 23.495], [3.872, 4.359, 20.949], [3.761, 0.436, 21.468], [2.683, 2.985, 14.879], [5.526, 3.72, 23.977], [2.035, 2.282, 25.501], [10.467, 1.269, 15.347], [2.033, 7.532, 25.503], [6.821, 6.505, 21.06], [0.2, 1.245, 18.497], [7.252, 0.899, 19.323], [7.288, 7.85, 23.692], [7.867, 3.832, 19.266], [5.528, 5.088, 25.455], [9.026, 9.24, 21.904], [3.771, -0.129, 23.489], [2.634, 1.473, 17.857], [5.534, 8.961, 23.974], [5.526, 2.28, 25.501], [0.81, 3.133, 16.765], [3.784, 7.846, 23.684], [9.143, 1.095, 20.981], [3.778, 1.13, 25.071], [8.48, 2.602, 15.534], [3.78, 2.594, 23.676], [5.551, 3.838, 21.909], [7.282, 6.379, 25.079], [0.286, 7.85, 23.682], [0.288, 5.127, 23.49], [7.276, 2.6, 23.682], [0.354, -0.392, 21.373], [0.286, 6.384, 25.073], [2.035, 8.968, 23.975], [3.787, 5.123, 23.493], [5.37, 7.628, 20.518], [10.443, 5.71, 15.92], [7.258, 8.823, 19.886], [7.279, 1.134, 25.073], [9.038, 7.53, 25.504], [2.767, 4.337, 19.1], [7.354, 6.167, 17.787], [0.571, 9.012, 19.701], [5.374, 1.457, 13.851], [9.978, 3.699, 11.738], [4.004, 1.629, 12.549], [5.343, 3.416, 13.915], [5.668, 0.985, 21.523], [9.274, 5.808, 13.319], [1.643, 1.162, 21.001], [1.289, 7.713, 14.374], [8.049, 1.146, 11.813], [1.02, 1.243, 16.937], [3.255, 9.92, 17.791], [1.708, 10.112, 16.643], [8.996, 7.939, 15.202], [4.44, 0.334, 14.694], [1.289, 6.74, 18.451], [2.529, 5.304, 16.328], [9.267, 7.736, 18.429], [7.429, 7.977, 18.263], [3.262, 8.176, 17.504], [6.782, 1.517, 15.156], [10.043, 3.566, 14.426], [3.753, 6.429, 20.261], [5.864, 2.703, 17.602], [4.819, -0.06, 17.137], [1.49, 5.108, 13.634], [1.564, 4.164, 15.424], [10.147, 6.832, 14.636], [6.369, 4.468, 17.846], [0.123, 3.467, 19.841]]}, "run_times": ["melt and quench of 2 cells with the learned potential PET-MAD, 64 runs (174 atoms): 2,269 to 6,109 s each on 4 vCPUs (AMD EPYC, Intel Xeon).", "r²SCAN relaxation, 127 runs (174 atoms): 127 to 1,361 s each on 16 vCPUs (AMD EPYC, Intel Xeon).", "HSE06 single point, 4 runs (174 atoms): 421 to 807 s each on 16 vCPUs (AMD EPYC, Intel Xeon)."]}